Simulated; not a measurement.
{"formula": "MnFe2Rh9", "space_group": "P4/mmm", "property": "magnetic ground state among collinear orders", "method": {"name": "r²SCAN", "program": "dft", "known_error": "On metals of V to Ni other than oxides and halides in our tests, it told rightly whether a magnet has a net moment or is an antiferromagnet in 82 of 96, made strong magnets' net moments 14% too large on average, and gave moments to 13 of 22 that have no magnetic order. Its competing phases and elements may have used any of our builds. Put on one zero, their energies agreed within 0.13 meV per atom in nine of ten, but about one magnetic run in fifty ended in another state."}, "notes": ["The moments are spins alone, and a site's is that within a sphere whose radius is about 0.4 of its atom's shortest bond.", "A label such as Rh1 counts that element's sites, in the structure's order.", "Moments that are too large can reverse the polarisation's sign, as they do in iron.", "r²SCAN puts the magnetic metals Cr, Fe and Co too low in energy beside many of their compounds, so one that has been made can seem unstable, most of all where that element is among its competing phases.", "In our tests r²SCAN made most magnetic metals' net moments too large, a few by over half. A weak moment can be several times too large, and even a large one may not be real."], "caution": "Some of these results are doubtful; see the notes after them.", "structure": {"cell": {"a": 3.783, "c": 11.368}, "sites": [["Mn", "1a", 0, 0, 0], ["Fe", "2g", 0, 0, 0.3339], ["Rh", "1c", 0.5, 0.5, 0], ["Rh", "2e", 0, 0.5, 0.5], ["Rh", "2h", 0.5, 0.5, 0.3338], ["Rh", "4i", 0, 0.5, 0.1691]], "relaxed_in": "r²SCAN", "starting_structure": "a calculated one from the Alexandria database"}, "values": {"magnetic_order": "ferrimagnetic", "kind_of_order_is_decided_in_this_method": true, "net_moment_μB_per_formula_unit": 4.9, "magnetisation_T": 0.35, "site_moments_μB": {"Mn": -3.74, "Fe": 3.36, "Rh1": 0.07, "Rh2": 0.39, "Rh3": 0.33, "Rh4": 0.19}, "spin_polarisation_at_fermi_level_percent": -19, "list_of_orders": [{"order": "the ground state's order (spins opposed in none of the Fe–Fe pairs at 3.78 Å and all of the Fe–Mn pairs at 3.80 Å)", "energy_meV_per_magnetic_atom": -109}, {"order": "spins opposed in 1/5 of the Fe–Fe pairs at 3.78 Å and all of the Fe–Mn pairs at 3.80 Å", "energy_meV_per_magnetic_atom": -90}, {"order": "spins opposed in 2/5 of the Fe–Fe pairs at 3.78 Å and none of the Fe–Mn pairs at 3.80 Å", "energy_meV_per_magnetic_atom": -76}, {"order": "parallel spins", "energy_meV_per_magnetic_atom": 0}, {"order": "spins opposed in all of the Fe–Fe pairs at 3.78 Å and none of the Fe–Mn pairs at 3.80 Å", "energy_meV_per_magnetic_atom": 16.4}]}, "ground_state": {"method": "r²SCAN", "program": "dft", "energy_above_hull_meV_per_atom": 18}, "notes_on_the_results": {"notes": ["By their coarse meshes of k-points, the list's energies can be several meV off.", "The polarisation is averaged over about 0.1 eV, and is negative since it favours the minority spin.", "Spins are opposed in all of the Fe–Mn pairs at 3.80 Å and in none of the Fe–Fe pairs at 5.35 Å.", "This is the lowest state found from 14 collinear starts. The list's distances and energies, per Mn or Fe atom, are from rougher runs with fewer k-points, on the structure relaxed from parallel spins. With the two compared states relaxed and with the full k-points, this state lies 106 meV per Mn or Fe atom below parallel spins. The list leaves out further states, from −72 up."]}}